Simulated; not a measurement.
{"step": "SiBr2I* → SiBrI* + Br*", "face": "Mo₃Si(110)", "about": "Part of a network of reactions for the thermal atomic layer deposition of Mo3Si on itself. The slab was cut from the crystal at rev-vdW-DF2's lattice (a = 4.891 Å), and is 6.7 Å thick, with its lowest 44% of atoms held and Si outermost. In rev-vdW-DF2 it had the lowest surface energy of 15 endings of 5 low-index faces that aren't polar, each in its smallest cell, at chemical potentials midway between those of the film's equilibria with its two neighbouring solids. In rev-vdW-DF2's tests of this slab with Cl, CO and an adatom, a finer k-mesh than the energies' moved an energy of adsorption by up to 0.008 eV (0.5%), a wider cell (where the site was the same) by 0.005 eV (0.3%), and more held layers by 0.05 eV (3.1%), where the percentages are of those energies' mean size.", "method": "Plane-wave PAW DFT in our DFT code. rev-vdW-DF2 made the structures and vibrations, from starts that learned potentials proposed, and r²SCAN+rVV10, optB88-vdW and RPBE are single points on those structures. optB88-vdW is close kin to rev-vdW-DF2, so their agreement shows little, and RPBE has no dispersion, so it binds large fragments too weakly. A star marks what is adsorbed. Each fragment is alone in its cell on a clean face, where a film that grows is crowded and rough. Energies are electronic, with no zero-point energy unless they say so. The slab is Mo48Si24, with its lowest 32 atoms held, in a cell of 1.35 nm² by 22.5 Å, with a dipole correction. Its k-mesh is 2×2 shifted for structures and 3×3 shifted for energies, which are extrapolated from a Gaussian smearing of 0.2 eV. Each energy had a search for lower electronic states. rev-vdW-DF2's also tested for a magnet, and the other methods have spin only where it found one. Wavenumbers are with the slab held still, so by the reduced mass the stretch of a bond to one of its atoms is too low, by up to about half where that atom is much the lighter. Reactants and products are each at their lowest found, and apart, from runs that aren't among those timed here. Atoms count as bonded within 1.22 times the sum of their covalent radii plus 0.1 Å, and hollows of different stacking aren't told apart.", "search": "The learned potential PET-MAD began 18 scans and 40 guesses with the bonds half made, and refined the lowest, which it also tried at 24 other places. Another learned potential climbed from 32 copies of the lowest tops. DFT tried 4 of the lowest paths, and a lower one may exist. Moves between sites and conformers are taken to be faster than the step. One calculator jumped between all these structures, which is the likely cause of any warning on its trajectory's energy.", "known_errors": ["Against 15 barriers of small molecules on Ru, Rh, Ir and NiAl, derived from measurements (three are those of functionals that match molecular beams, one of them RPBE), the mean absolute error was 0.41 eV (46% of the mean size) in rev-vdW-DF2, 0.50 (55%) in r²SCAN+rVV10, 0.35 (39%) in optB88-vdW and 0.16 (18%) in RPBE. On average rev-vdW-DF2 put the 7 from the gas 0.56 eV (77%) too low, the 5 splittings on the surface 0.29 eV (31%) too low and the 3 recombinations 0.28 eV (22%) too high. In rev-vdW-DF2, 29 differences between them of over 0.2 eV (0.87 on average) were 58% off, and 86% had the right sign. So rev-vdW-DF2 missed our pass mark (0.2 eV and 25%, with differences under 50% off and 85% right in sign). RPBE met it. Trends between faces are barely tested. No measured case had a halogen, a precursor or a large ligand, or was on Mo or a silicide.", "A random 162 steps were searched again on PET-MAD alone, about three times as hard and from another seed. In rev-vdW-DF2 its top was over 0.1 eV lower (about 14% of a typical barrier) in 24, and that much higher in 11. Only 10 of the lower ones were converged saddles that lead to the products, and those were at most 0.5 eV lower.", "As a test of the program alone, VASP made r²SCAN+rVV10 single points on the same structures for 1099 steps of smaller fragments without spin. Its barriers differed from our DFT code's by a mean 0.004 eV (0.6% of their mean size), and by at most 0.03."], "outcome": "The top is a saddle that was converged on DFT's forces, with a negative curvature along its mode. DFT relaxations from its two sides gave the structures before and after it. Those could stop at 0.05 eV/Å, so either may be a shelf and no true minimum.", "top_above_the_reactants_eV": {"rev-vdW-DF2": 0.26, "r²SCAN+rVV10": 0.3, "optB88-vdW": 0.25, "RPBE": 0.28, "range": "0.05 eV, 18% of their mean size (0.05 eV without RPBE)"}, "reaction_energy_eV": {"rev-vdW-DF2": 0.08, "r²SCAN+rVV10": 0.05, "optB88-vdW": 0.1, "RPBE": 0.03, "range": "0.07 eV, of values near zero (0.05 eV without RPBE)", "signs": "too near zero to tell"}, "rates": {"about": "By transition-state theory, at kT/h over the highest in free energy of the top and the two sides, with no tunnelling, diffusion or count of equivalent paths. Where two fragments meet, a constant is per site, and is to be multiplied by both coverages. The adsorbate's atoms vibrate harmonically on a rigid slab, with imaginary modes and those under 50 cm⁻¹ raised to that, which understates the entropy of what is loosely bound.", "°C": [200, 300, 400], "forward": {"rev-vdW-DF2_zero_point_change_to_the_top_eV": -0.01, "rev-vdW-DF2_prefactor_over_the_top_at_300_°C_per_s": "5.7e+12", "log10_rate_constant_per_s": {"rev-vdW-DF2": [10.1, 10.6, 10.9], "r²SCAN+rVV10": [9.7, 10.2, 10.6], "optB88-vdW": [10.2, 10.6, 11.0], "RPBE": [9.9, 10.4, 10.8], "range": [0.5, 0.4, 0.4], "range_without_RPBE": [0.5, 0.4, 0.4]}}, "backward": {"rev-vdW-DF2_zero_point_change_to_the_top_eV": -0.01, "rev-vdW-DF2_prefactor_over_the_top_at_300_°C_per_s": "3.5e+12", "log10_rate_constant_per_s": {"rev-vdW-DF2": [10.7, 11.1, 11.3], "r²SCAN+rVV10": [10.0, 10.4, 10.8], "optB88-vdW": [11.0, 11.3, 11.5], "RPBE": [10.0, 10.5, 10.8], "range": [1.0, 0.9, 0.7], "range_without_RPBE": [1.0, 0.9, 0.7]}}}, "in_rev-vdW-DF2": {"apart": {"SiBr2I*": "Si to 1 Mo and 1 Si; Br to 1 Mo; I to 1 Mo", "Br*": "Br to 1 Mo and 1 Si", "SiBrI*": "Si to 1 Mo and 1 Si; I to 1 Mo"}, "along_the_path": {"before": {"eV_against_the_top_on_the_structures_mesh": -0.26, "parting_Si2–Br3_Å": 2.43, "bonded": "Si to 1 Mo and 1 Si; Br to 1 Mo; I to 1 Mo"}, "top": {"eV_against_the_top_on_the_structures_mesh": 0.0, "parting_Si2–Br3_Å": 3.25, "bonded": "Si to 1 Mo and 1 Si; Br to 1 Mo; I to 1 Mo"}, "after": {"eV_against_the_top_on_the_structures_mesh": -0.07, "parting_Si2–Br3_Å": 4.13, "bonded": "Si to 1 Mo and 1 Si; Br to 1 Mo; I to 1 Mo"}}, "at_the_top": {"bonds_to_the_slab_Å": {"Si2–Mo(s)": [2.41], "Si2–Si(s)": [2.78], "Br3–Mo(s)": [2.67], "I4–Mo(s)": [2.97]}, "own_bonds_Å": {"Br1–Si2": 2.25, "Si2–I4": 2.59}, "bader_charge_e": -0.53, "bader_charges_e": {"Br1": -0.61, "Si2": 0.94, "Br3": -0.51, "I4": -0.35}, "work_function_eV": {"clean": 4.7, "with_it": 4.93}, "d_band_centre_of_the_bonded_atoms_when_clean_eV": -0.28, "largest_move_of_a_slab_atom_Å": 0.16, "wavenumbers_cm-1": "74i 32 34 35 50 74 81 88 130 144 302 441", "structure_Å": "Br1 0.00 0.00 3.63; Si2 -0.60 -1.15 1.80; Br3 -3.83 -1.23 2.18; I4 -0.30 -3.63 2.48; Mo(s) -0.89 -0.62 -0.53; Si(s) 1.51 -1.46 0.02; Mo(s) -4.04 -0.86 -0.46; Mo(s) -0.06 -3.67 -0.48"}}, "run_times": ["a search for a fragment's poses with the learned potential PET-MAD (76 atoms): 372 s on 16 vCPUs (AMD EPYC).", "a search for a step's saddles with the learned potential PET-MAD (76 atoms): 439 s on 16 vCPUs (Intel Xeon).", "rev-vdW-DF2 search for a saddle and its ends in our DFT code, with the learned potential PET-MAD choosing the steps, 2 runs (76 atoms): 294 to 586 s each on 16 vCPUs (AMD EPYC).", "rev-vdW-DF2 relaxation of a slab in our DFT code (72 atoms): 31 s on 16 vCPUs (AMD EPYC).", "rev-vdW-DF2 single point on a slab in our DFT code, with a search for lower electronic states, 3 runs (72 to 76 atoms): 19 to 573 s each on 16 vCPUs (AMD EPYC, Intel Xeon).", "r²SCAN+rVV10 single point on a slab in our DFT code, with a search for lower electronic states, 2 runs (72 to 76 atoms): 95 to 109 s each on 16 vCPUs (AMD EPYC).", "optB88-vdW single point on a slab in our DFT code, with a search for lower electronic states, 2 runs (72 to 76 atoms): 30 to 41 s each on 16 vCPUs (AMD EPYC).", "RPBE single point on a slab in our DFT code, with a search for lower electronic states, 2 runs (72 to 76 atoms): 35 to 39 s each on 16 vCPUs (AMD EPYC).", "searches for saddles and their ends with a learned potential, and not DFT (76 atoms): 20 s on one shared H100.", "rev-vdW-DF2 force constants of an adsorbate by finite differences in our DFT code (76 atoms): 454 s on 16 vCPUs (Intel Xeon)."]}